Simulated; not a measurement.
{"formula": "ScTaO4", "space_group": "Pnc2", "property": "point defect", "of": {"defect": "interstitial Ta"}, "method": {"name": "HSE06 supercell at one k-point, with the atoms held where r²SCAN left them after a search in PBEsol, and corrected for its size", "program": "VASP 6.6.1, with our DFT code for the band gap and the permittivities, and pydefect 0.10.1 for the correction"}, "notes": ["Charges from +5 to −1 were calculated, in a supercell of 96 atoms whose images lie 11.1 Å apart. There, at one mean-value k-point, away from Γ, VASP relaxed 18 defect structures with PBEsol, and then, with r²SCAN, the best at each charge that the defect held. A relaxation stops, often at its first step in the second functional, once it is predicted to gain under 4 meV more in the first or 8 meV in the second, and that gain is counted. One that runs out of steps may have up to 50 meV left. The size correction (after Kumagai and Oba) uses a static permittivity of 21 to 27 by axis.", "Each charge's spin was chosen at a k-point that splits degenerate levels, and in PBEsol unless another came close there, so a higher one may be the true one. Only its likeliest places were calculated, so a lower one may have been missed. Only the nearest neighbours are listed, so longer bonds may be left out.", "The remaining notes are on the crystal's structure and ground state.", "In a wide-gap oxide of Ti, V, Nb, Ta, Mo or W, the gap in r²SCAN is typically 0 to 15% below the measured edge of absorption, by our tests."], "caution": "Some of these results are doubtful; see the notes after them.", "structure": {"cell": {"a": 5.141, "b": 4.781, "c": 5.686}, "sites": [["Sc", "2a", 0, 0, 0], ["Ta", "2b", 0.5, 0, 0.354], ["O", "4c", 0.1862, 0.212, 0.2857], ["O", "4c", 0.342, 0.738, 0.5638]], "relaxed_in": "r²SCAN", "starting_structure": "a calculated one from the Alexandria database"}, "values": {"host_band_gap_eV": 5.24, "stable_charges": [5, 4, 3, 2, 1, 0, -1], "transition_levels": [{"charges": "+5/+4", "above_valence_band_eV": 3.46, "below_conduction_band_eV": 1.78}, {"charges": "+4/+3", "above_valence_band_eV": 3.52, "below_conduction_band_eV": 1.72}, {"charges": "+3/+2", "above_valence_band_eV": 4.02, "below_conduction_band_eV": 1.22}, {"charges": "+2/+1", "above_valence_band_eV": 4.25, "below_conduction_band_eV": 0.99}, {"charges": "+1/0", "above_valence_band_eV": 4.37, "below_conduction_band_eV": 0.87}, {"charges": "0/-1", "above_valence_band_eV": 4.77, "below_conduction_band_eV": 0.47}]}, "ground_state": {"method": "r²SCAN", "program": "our DFT code", "energy_above_hull_meV_per_atom": 17, "magnetic_order": "none"}, "notes_on_the_results": {"notes": ["VASP then ran HSE06 on seven of the defect's structures and on the perfect cell, with the atoms held. Those are the states that were stable in r²SCAN or might become so, with any other spin that lay lowest in PBEsol but that neither of the two could hold, and the hybrid hasn't tested any other charge. The valence-band top is the perfect cell's highest level, moved by r²SCAN's step from its k-point to the true top, and the gap of 5.2 eV is HSE06's by our DFT code. These values leave out spin–orbit coupling, which narrows the ground state's gap by 0.02 eV.", "As the Fermi level rises through the gap, the defect's charge goes from +5 to +4, then +3, then +2, then +1, then 0, then −1. (+5/+4) lies 3.46 eV above the valence-band top and 1.78 eV below the conduction-band bottom. (+4/+3) lies 3.52 eV above the valence-band top and 1.72 eV below the conduction-band bottom. (+3/+2) lies 4.02 eV above the valence-band top and 1.22 eV below the conduction-band bottom. (+2/+1) lies 4.25 eV above the valence-band top and 0.99 eV below the conduction-band bottom. (+1/0) lies 4.37 eV above the valence-band top and 0.87 eV below the conduction-band bottom. (0/−1) lies 4.77 eV above the valence-band top and 0.47 eV below the conduction-band bottom.", "Counting from the valence-band top, the study from r²SCAN's energies, in the same gap, has (+5/+4) at 3.47 eV; (+4/+3) at 3.55 eV; (+3/+2) at 3.96 eV; (+2/+1) at 4.17 eV; (+1/0) at 4.33 eV; (0/−1) at 4.60 eV.", "At a charge of +3, it has 6 O at 1.95 to 2.16 Å. At a charge of +2, with one unpaired electron and 56% of the atoms' spin on one Ta, it has 6 O at 2.02 to 2.17 Å. At a charge of +4, with one unpaired electron and 60% of the atoms' spin on one Ta, it has 6 O at 1.99 to 2.05 Å. At a charge of +1, with two unpaired electrons and 47% of the atoms' spin on one Ta, it has 6 O at 2.09 to 2.16 Å. At a charge of +5, it has 6 O at 1.93 to 2.00 Å.", "Where Ta has a partly filled d or f shell, its levels are less sure, since its structures and spins come from semilocal functionals, and a hybrid too can misplace such a shell. At a charge of +5 the correction for the cell's size is 2.6 eV. It takes the charge as a point, and hasn't been tested here at so high a charge, so what rests on that state is less sure than usual.", "The charges +4, +2 and +1 are stable by 0.12 eV at most, which is within this method's error, so they may not all be stable. In such a compound of Ta, HSE06's gap may be too wide as well as too narrow, and the levels' depths err with it.", "The remaining notes are on the crystal's structure and ground state.", "The crystal lies 17 meV per atom above another structure of this formula, one from the Materials Project in space group P2/c."], "on_the_method": {"known_error": "This sort of defect wasn't checked systematically, but donors' levels deeper than 0.1 eV were 0.3 eV from measured ones on average, and anion vacancies' 0.5 eV."}}, "run_times": {"this_property": ["Our DFT code, r²SCAN single point (12 atoms, 72 k-points): 10 s on 4 vCPUs (AMD EPYC).", "Our DFT code, HSE06 single point with band energies (12 atoms, 36 k-points, bands at 1 k-point): 24 s on 16 vCPUs (AMD EPYC).", "Our DFT code, r²SCAN single point with band energies (12 atoms, 128 k-points, bands at 4 k-points): 13 s on 4 vCPUs (AMD EPYC).", "Our DFT code, r²SCAN DFPT Γ-point phonons, permittivity and Born charges with their ground state (12 atoms, 72 k-points, further k-points of its own for the field's response): 25 s on 16 vCPUs (AMD EPYC).", "pydefect, finite-size charge corrections, 29 runs: 2 to 4 s each on 4 vCPUs, summing to 73 s.", "Its runs, timed or not, include those on the perfect crystal, and the semilocal search for the defect's structures."]}}